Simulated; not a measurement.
{"formula": "Fe2NiGe2", "space_group": "Pmma", "property": "Bader charges", "method": {"name": "r²SCAN, with Bader's analysis of the density", "program": "our DFT code", "known_error": "In our tests on over 100 crystals, our DFT code's and VASP's mean charges of an element differed by 0.01 e in the median, and by about 0.3 e at most, in perchlorates, where our DFT code's match a calculation with all the electrons."}, "notes": ["A Bader charge is not an oxidation state: in a salt it's usually smaller, and in an alloy it also counts how the atoms share the space.", "Our own script averages the atoms' charges, and gives any maximum of the density on a bond between two like atoms of a non-metal or metalloid to those atoms.", "Electrons between the atoms, as in an electride, count as an atom's unless the density has a maximum there.", "The remaining notes are on the crystal's structure and ground state.", "r²SCAN puts the magnetic metals Cr, Fe and Co too low in energy beside many of their compounds, so one that has been made can seem unstable, most of all where that element is among its competing phases.", "r²SCAN can give a metal moments that are too large, or that the real one lacks, and can choose the wrong order."], "structure": {"cell": {"a": 4.951, "b": 3.947, "c": 6.74}, "sites": [["Fe", "2a", 0, 0, 0], ["Fe", "2e", 0.25, 0, 0.3239], ["Ni", "2d", 0, 0.5, 0.5], ["Ge", "2e", 0.25, 0, 0.6773], ["Ge", "2f", 0.25, 0.5, 0.1296]], "relaxed_in": "r²SCAN", "starting_structure": "a calculated one from the Open Quantum Materials Database"}, "values": {"mean_charges_e": {"Fe": 0.19, "Ni": -0.1, "Ge": -0.14}, "mean_basin_volumes_Å3": {"Fe": 10.9, "Ni": 12.2, "Ge": 15.9}}, "ground_state": {"method": "r²SCAN", "program": "our DFT code", "energy_above_hull_meV_per_atom": 110, "magnetic_order": "antiferromagnetic"}, "run_times": {"this_property": ["Our DFT code, r²SCAN single point with Bader charges (20 atoms, 350 k-points, spin-polarised): 63 s on 16 vCPUs (AMD EPYC)."]}}